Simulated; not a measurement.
{"material": "amorphous SiO₂/largely crystalline HfO₂ with an oxide layer of 75% La and 25% Nb", "family": "dipole layers between amorphous silica and largely crystalline hafnia", "design": {"dopant": "Nb", "codopant": "La", "share": 75}, "added_cations_1e14_per_cm2": {"La": 5.44, "Nb": 1.81}, "method": "Learned potentials made this structure. NEP89 quenched the two films, and PET-MAD relaxed them, and then, with every mass set to 25 u, melted the middle of the stack at 5000 K, held it at 3200 K for 4.5 ps, cooled it to 1400 K in 9 ps and then to 100 K, and relaxed it. r²SCAN at 500 eV (PAW, Γ point, dipole correction) then relaxed it for up to 12 steps, towards 0.12 eV/Å. Atoms tagged 0 stayed where the potentials put them, and those tagged 2 moved as one body. The undoped stacks' and crystalline oxides' values were calculated beforehand in the DFT code, with the same PAW files. A threshold shift is the vacuum step of a blank, which is the same stack with a layer of HfO₂, less this stack's.", "check_against_measurements": "This method missed its check: for six elements, differences between mean shifts were 0.32 V off, where 0.25 was allowed and predicting no change gives 0.44. That supports a large change's direction, and not its size. The other quantities are unchecked. No measured shift was compared for Nb.", "limits": "There is no silicon channel, gate metal or fixed charge, and the layer was put at the interface by hand. The potentials have no explicit long-range electrostatics. PET-MAD's energies favour large dipoles more than r²SCAN's do, so it probably exaggerates differences between layers. The slab's free faces can set its gap. The melt's height is fixed by an assumed volume for each oxide, which the added thickness mostly repeats.", "note": "This is one small glass. Its step scatters from glass to glass by 0.6 to 1.2 V, depending on the layer, so only the mean of many is a prediction. A state's shares are as the DFT code divides it among the atoms, and another division would give other shares.", "zero_of_the_shifts": "The blank only adds HfO₂ to HfO₂, which should shift nothing, yet its vacuum step lies 0.26 ± 0.05 V from that of the stack with no layer, for an unknown cause. So the zero of these shifts is unsure by about that much, and those from the blank were mostly more negative than the measured ones.", "threshold_shift_of_all_cells_V": {"mean": -0.548, "standard_error": 0.065, "cells": 128, "mean_from_the_stack_with_no_layer": -0.283}, "r2SCAN": {"vacuum_step_hafnia_less_silica_eV": -1.444, "slab_gap_eV": 3.544, "highest_filled_state_shares": {"O": 0.95, "Si": 0.0, "Hf": 0.04, "Nb": 0.0, "La": 0.0}, "lowest_empty_state_shares": {"O": 0.31, "Si": 0.01, "Hf": 0.04, "Nb": 0.63, "La": 0.01}, "threshold_shift_V": -0.127, "largest_force_left_eV_per_angstrom": 0.419, "dopants": {"La": {"effective_coordination_number": 5.53, "oxygen_bond_angstrom": 2.423, "share_of_its_oxygens_on_Si": 0.24, "share_of_its_oxygens_on_Hf": 0.76}, "Nb": {"effective_coordination_number": 4.59, "oxygen_bond_angstrom": 1.918, "share_of_its_oxygens_on_Si": 0.3, "share_of_its_oxygens_on_Hf": 0.6}}, "Si_O_Si_bridges": 44, "oxygens_on_one_Si": 8, "O_O_bonds": 0}, "structure_from_the_learned_potentials": {"cell_angstrom": [10.5, 10.5, 30.0], "elements": "O Si Si O O Si Si O O Si O O O O O O Si Si O O O O O Si O O O O O Si O O Si Si Si O O O O O Si O Si O O Si O Si O O O O O O Si Si Si O Si O Si O O O O O Si Si Si O O O O O O O Hf O O Hf Hf O Hf O Hf O O Hf O O O Hf O O Hf O Hf O O Hf O O O O Hf O O O Hf Hf O O O Hf O Hf O Hf O O O Hf O Hf O Hf O O O Hf O O Hf O O Hf O Hf O O O Hf O O O Nb La O O O La O La La La O O O O O Nb La O O O O", "tags": "0111011010010010000011001111000001011000110100110100011000110100110110001221211212112121121222211112112222122112222121112112211212111221221121221111111111111111111111", "positions_angstrom": [[3.617, 1.126, 7.626], [10.404, 2.868, 11.316], [6.914, 0.56, 11.558], [7.722, 1.074, 10.257], [2.63, 7.328, 5.799], [5.387, 4.568, 11.506], [3.784, 0.938, 11.4], [6.095, 4.151, 6.036], [5.914, 3.318, 10.534], [1.507, 3.139, 6.422], [9.418, 0.23, 6.253], [1.808, 8.355, 10.135], [2.141, 4.634, 6.183], [0.182, 6.115, 6.245], [5.325, 0.484, 11.181], [10.441, 2.784, 6.089], [6.279, 2.517, 6.226], [1.749, 6.162, 6.575], [7.219, 9.412, 7.104], [8.988, 1.961, 8.176], [3.025, 10.181, 12.073], [9.424, 2.781, 12.655], [2.459, 2.173, 5.525], [8.832, 9.543, 7.205], [3.75, 4.449, 11.665], [4.551, 8.185, 11.439], [8.406, 7.965, 13.745], [2.073, 7.801, 12.604], [9.32, 8.074, 6.809], [2.61, 7.685, 8.894], [4.846, 8.746, 6.566], [6.202, 2.205, 7.825], [6.778, 5.261, 7.026], [8.861, 9.186, 12.778], [9.443, 6.507, 7.181], [10.264, 1.465, 10.455], [6.966, 1.388, 12.971], [1.699, 2.822, 8.017], [9.465, 6.393, 8.812], [7.808, 2.2, 5.774], [0.942, 7.854, 11.424], [5.759, 6.016, 10.81], [3.26, 8.761, 6.342], [0.458, 6.37, 11.051], [5.09, 1.649, 5.509], [9.194, 1.832, 6.551], [3.034, 1.517, 10.098], [3.449, 8.668, 12.532], [9.324, 9.931, 8.704], [8.438, 5.938, 11.269], [3.969, 6.852, 9.208], [2.619, 8.9, 7.82], [6.53, 4.688, 8.526], [10.19, 8.801, 11.888], [2.83, 3.473, 12.596], [3.077, 2.262, 8.653], [6.088, 8.315, 7.472], [6.265, 6.781, 6.982], [9.668, 5.69, 10.294], [9.997, 4.079, 10.306], [3.602, 1.123, 5.995], [3.714, 2.035, 12.627], [8.343, 5.433, 6.682], [1.749, 6.509, 8.182], [7.575, 9.585, 11.84], [2.467, 6.801, 16.184], [5.746, 3.326, 8.903], [9.109, 0.93, 9.418], [5.163, 7.366, 10.175], [5.972, 8.356, 9.104], [3.092, 10.142, 5.492], [4.138, 3.494, 8.753], [5.855, 9.324, 15.913], [0.294, 7.851, 22.484], [0.343, 9.602, 24.439], [7.911, 8.396, 18.887], [1.709, 9.6, 22.964], [6.68, 9.865, 20.848], [4.749, 2.402, 16.194], [6.957, 2.594, 22.983], [8.101, 10.325, 19.419], [5.546, 0.848, 22.494], [9.271, 4.622, 16.785], [0.252, 3.504, 17.779], [9.549, 4.345, 24.075], [10.439, 8.732, 16.245], [8.401, 9.598, 24.505], [0.897, 4.156, 19.676], [8.318, 3.792, 15.028], [8.069, 4.344, 22.696], [4.172, 10.023, 19.688], [6.957, 6.095, 22.982], [3.144, 9.598, 24.499], [8.403, 6.098, 24.504], [1.708, 2.6, 22.962], [1.191, 0.66, 18.429], [2.753, 6.494, 19.01], [8.268, 2.964, 17.68], [6.333, 0.926, 18.714], [6.961, 9.596, 22.978], [1.453, 8.063, 18.529], [1.733, 9.677, 20.784], [5.587, 2.594, 24.455], [5.542, 4.343, 22.496], [1.707, 6.1, 22.964], [2.823, 7.851, 22.68], [1.466, 5.996, 20.55], [8.072, 7.846, 22.691], [9.547, 7.847, 24.074], [4.988, 4.206, 20.47], [4.196, 6.062, 20.305], [5.543, 7.839, 22.496], [8.402, 2.594, 24.508], [9.55, 0.847, 24.073], [5.588, 6.092, 24.455], [5.227, 0.98, 20.454], [0.292, 4.349, 22.483], [0.512, 0.682, 20.467], [7.961, 5.491, 17.893], [6.1, 4.517, 12.932], [0.345, 2.6, 24.44], [10.07, 1.575, 17.552], [9.587, 9.685, 20.553], [4.29, 4.348, 24.077], [5.587, 9.596, 24.446], [6.397, 2.281, 17.304], [5.114, 6.288, 15.75], [2.826, 0.848, 22.678], [6.717, 2.788, 20.8], [4.291, 7.847, 24.077], [4.107, 7.802, 18.158], [9.57, 4.787, 20.089], [2.652, 9.695, 18.44], [2.822, 4.352, 22.681], [0.343, 6.098, 24.441], [4.301, 8.065, 15.997], [0.297, 0.854, 22.483], [4.292, 0.847, 24.075], [9.064, 10.447, 13.821], [1.336, 2.574, 20.767], [8.074, 0.846, 22.688], [7.786, 4.267, 19.516], [3.145, 2.599, 24.491], [3.145, 6.101, 24.496], [1.415, 3.112, 11.864], [8.554, 1.987, 14.248], [3.718, 4.577, 16.001], [9.912, 1.758, 15.531], [0.064, 6.071, 17.946], [7.14, 1.325, 15.565], [5.816, 7.822, 19.874], [2.693, 3.959, 14.104], [4.94, 0.662, 14.678], [9.99, 7.456, 20.093], [8.0, 5.629, 13.383], [9.39, 1.568, 19.539], [10.017, 5.983, 15.397], [5.796, 3.85, 18.58], [6.828, 5.674, 20.629], [4.009, 2.527, 20.472], [0.633, 7.101, 16.473], [8.128, 9.184, 15.848], [2.598, 4.644, 18.437], [8.726, 0.11, 17.513], [3.25, 9.858, 16.599], [4.056, 8.773, 14.022]]}, "structure_after_r2SCAN": {"cell_angstrom": [10.5, 10.5, 30.0], "elements": "O Si Si O O Si Si O O Si O O O O O O Si Si O O O O O Si O O O O O Si O O Si Si Si O O O O O Si O Si O O Si O Si O O O O O O Si Si Si O Si O Si O O O O O Si Si Si O O O O O O O Hf O O Hf Hf O Hf O Hf O O Hf O O O Hf O O Hf O Hf O O Hf O O O O Hf O O O Hf Hf O O O Hf O Hf O Hf O O O Hf O Hf O Hf O O O Hf O O Hf O O Hf O Hf O O O Hf O O O Nb La O O O La O La La La O O O O O Nb La O O O O", "tags": "0111011010010010000011001111000001011000110100110100011000110100110110001221211212112121121222211112112222122112222121112112211212111221221121221111111111111111111111", "positions_angstrom": [[3.617, 1.126, 7.626], [10.422, 2.922, 11.178], [6.985, 0.566, 11.512], [7.675, 1.039, 10.142], [2.63, 7.328, 5.799], [5.325, 4.558, 11.451], [3.801, 0.947, 11.408], [6.095, 4.151, 6.036], [5.928, 3.315, 10.532], [1.507, 3.139, 6.422], [9.418, 0.23, 6.253], [1.876, 8.352, 10.149], [2.141, 4.634, 6.183], [0.182, 6.115, 6.245], [5.361, 0.476, 11.312], [10.441, 2.784, 6.089], [6.279, 2.517, 6.226], [1.749, 6.162, 6.575], [7.219, 9.412, 7.104], [8.988, 1.961, 8.176], [3.0, 10.186, 12.003], [9.427, 2.969, 12.481], [2.459, 2.173, 5.525], [8.832, 9.543, 7.205], [3.695, 4.454, 11.475], [4.553, 8.201, 11.361], [8.723, 7.937, 13.583], [2.115, 7.807, 12.625], [9.32, 8.074, 6.809], [2.61, 7.685, 8.894], [4.846, 8.746, 6.566], [6.202, 2.205, 7.825], [6.778, 5.261, 7.026], [9.027, 9.202, 12.638], [9.443, 6.507, 7.181], [10.245, 1.469, 10.426], [7.206, 1.454, 12.843], [1.699, 2.822, 8.017], [9.465, 6.393, 8.812], [7.808, 2.2, 5.774], [1.0, 7.829, 11.404], [5.777, 6.014, 10.83], [3.26, 8.761, 6.342], [0.484, 6.358, 11.044], [5.09, 1.649, 5.509], [9.194, 1.832, 6.551], [3.082, 1.497, 10.081], [3.487, 8.707, 12.462], [9.324, 9.931, 8.704], [8.467, 5.849, 11.286], [3.969, 6.852, 9.208], [2.619, 8.9, 7.82], [6.53, 4.688, 8.526], [10.291, 8.869, 11.674], [2.814, 3.502, 12.473], [3.077, 2.262, 8.653], [6.088, 8.315, 7.472], [6.265, 6.781, 6.982], [9.684, 5.687, 10.278], [10.079, 4.105, 10.131], [3.602, 1.123, 5.995], [3.716, 2.085, 12.579], [8.343, 5.433, 6.682], [1.749, 6.509, 8.182], [7.665, 9.603, 11.822], [3.382, 6.709, 15.833], [5.746, 3.326, 8.903], [9.106, 0.92, 9.391], [5.176, 7.349, 10.15], [5.972, 8.356, 9.104], [3.092, 10.142, 5.492], [4.138, 3.494, 8.753], [6.611, 9.306, 15.3], [1.265, 7.964, 21.911], [1.314, 9.715, 23.866], [8.653, 8.545, 18.227], [2.68, 9.714, 22.391], [7.651, 10.008, 20.291], [5.502, 2.65, 15.805], [7.929, 2.707, 22.409], [9.008, 10.461, 18.823], [6.517, 0.962, 21.921], [10.08, 4.566, 16.272], [1.159, 3.564, 17.267], [10.52, 4.458, 23.501], [11.258, 8.591, 15.598], [9.372, 9.711, 23.931], [1.849, 4.214, 19.115], [8.367, 3.735, 15.034], [9.04, 4.457, 22.122], [5.158, 10.141, 19.174], [7.928, 6.208, 22.409], [4.115, 9.712, 23.925], [9.374, 6.211, 23.931], [2.679, 2.713, 22.388], [2.104, 0.743, 17.889], [3.637, 6.534, 18.344], [9.19, 3.054, 17.396], [7.311, 1.192, 18.139], [7.932, 9.709, 22.405], [2.351, 8.138, 18.066], [2.706, 9.809, 20.205], [6.558, 2.707, 23.882], [6.513, 4.457, 21.923], [2.678, 6.214, 22.391], [3.795, 7.964, 22.107], [2.401, 6.082, 19.951], [9.043, 7.959, 22.118], [10.519, 7.96, 23.501], [5.859, 4.357, 19.935], [5.06, 6.186, 19.721], [6.514, 7.953, 21.922], [9.373, 2.707, 23.934], [10.521, 0.96, 23.5], [6.559, 6.206, 23.882], [6.218, 1.134, 19.861], [1.263, 4.462, 21.909], [1.414, 0.772, 19.909], [8.9, 5.617, 17.366], [5.858, 4.461, 12.97], [1.316, 2.713, 23.866], [10.975, 1.655, 17.034], [10.51, 9.736, 19.918], [5.262, 4.461, 23.503], [6.558, 9.71, 23.872], [7.278, 2.685, 16.74], [6.107, 6.467, 15.067], [3.797, 0.961, 22.105], [7.676, 2.938, 20.26], [5.262, 7.96, 23.503], [5.011, 7.91, 17.648], [10.531, 4.949, 19.506], [3.536, 9.76, 18.06], [3.793, 4.466, 22.107], [1.315, 6.211, 23.867], [5.084, 8.099, 15.568], [1.268, 0.967, 21.909], [5.263, 0.96, 23.502], [9.418, 10.504, 13.587], [2.274, 2.64, 20.214], [9.046, 0.96, 22.114], [8.71, 4.439, 19.068], [4.116, 2.712, 23.918], [4.116, 6.214, 23.922], [1.419, 3.1, 11.762], [8.956, 1.886, 14.048], [4.571, 4.628, 15.178], [10.529, 2.16, 15.083], [0.98, 6.136, 17.238], [7.746, 1.21, 15.357], [6.65, 7.969, 19.413], [2.768, 4.093, 13.946], [5.435, 0.696, 14.552], [10.981, 7.517, 19.505], [7.897, 5.642, 13.416], [10.312, 1.618, 18.995], [10.656, 5.853, 14.741], [6.726, 4.144, 18.116], [7.78, 5.892, 20.158], [4.96, 2.641, 19.929], [1.433, 6.951, 15.642], [8.798, 8.84, 15.815], [3.514, 4.64, 17.931], [9.734, 0.116, 16.921], [4.156, 10.023, 16.221], [4.246, 8.815, 13.852]]}, "run_times": ["melt and quench of 2 cells with the learned potential PET-MAD, 64 runs (166 atoms): 2,450 to 6,468 s each on 4 vCPUs (AMD EPYC, Intel Xeon).", "r²SCAN relaxation, 128 runs (166 atoms): 124 to 1,191 s each on 16 vCPUs (AMD EPYC, Intel Xeon).", "HSE06 single point, 4 runs (166 atoms): 526 to 824 s each on 16 vCPUs (AMD EPYC, Intel Xeon)."]}